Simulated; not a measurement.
{"formula": "Ni7Ga", "space_group": "P-6m2", "property": "optical response and colour of a metal", "method": {"name": "r²SCAN", "program": "dft", "known_error": "In our tests on 21 metals, its reflectance near 633 nm missed the measured one by 4 percentage points in the median, but by 19 to 28 in copper, TiN and AuAl₂, and in an earlier test by 38 in VN."}, "notes": ["The spectrum is that of independent particles, without local fields or spin–orbit coupling. The free electrons' damping isn't calculated, but taken as 0.1 eV. The transitions between bands are smeared by 0.1 eV, and their lifetimes, which would smooth peaks and dips, are left out.", "A reflectance is a flat surface's at normal incidence, and the colour is that of its mirror reflection in daylight. They and ε are means over polarisations. The film is free-standing and has that mean ε, and the sunlight is AM1.5G. The sphere is far smaller than the wavelength, and a value for a range is a mean over photon energy.", "These are the figures of the magnetic order that is given, and can change much with that order. The plasma energy and colour can be far off if the moments are false.", "The lowest plasmon is taken as the first energy at which ε₁ rises through zero with an ε₂ under 2, or under 5 if that zero is sharp. The strongest peak of energy loss can lie far higher. Over 8 eV ε₁ often grazes zero, so the plasmon can be many eV wide, and another zero could have counted. Its energy hasn't been tested against measurement.", "The remaining notes are on the crystal's structure and ground state.", "r²SCAN can give a metal moments that are too large, or that the real one lacks, and can choose the wrong order."], "caution": "The crystal's structure or ground state is in some doubt; see the notes after the results.", "values": {"unscreened_plasma_energy_of_free_electrons_eV": 4.59, "least_unscreened_plasma_energy_over_polarisations_eV": 4.3, "polarisation_of_plasmon_and_onset": "along c", "lowest_plasmon_eV": 12.1, "interband_onset_eV": null, "reflectance_percent": {"450 nm": 60, "550 nm": 68, "633 nm": 66, "650 nm": 66}, "permittivity_at_633_nm": {"ε1": -11, "ε2": 22}, "interband_ε2": {"0.5 eV": 138, "0.75 eV": 62, "1 eV": 43, "1.25 eV": 34, "1.5 eV": 27, "2 eV": 22, "3 eV": 11, "5 eV": 6.3}, "plasmonic_quality_−ε1/ε2_at_633_nm": 0.5, "colour_CIELAB": {"L*": 85, "a*": -2, "b*": 5, "C*": 5}, "sunlight_absorbed_by_an_opaque_piece_percent": 29, "daylight_through_a_10_nm_film_percent": 22, "width_of_hyperbolic_range_eV": 0.0, "absorption_of_a_small_sphere_in_water_um2_per_um3": {"400 to 700 nm": 16, "700 to 1350 nm": 3.7}, "mean_interband_ε2_from_800_to_2500_nm": 53}, "structure": {"cell": {"a": 4.962, "c": 4.059}, "sites": [["Ni", "1a", 0, 0, 0], ["Ni", "3j", 0.5036, 0.4964, 0], ["Ni", "3k", 0.8344, 0.1656, 0.5], ["Ga", "1d", "1/3", "2/3", 0.5]], "relaxed_in": "r²SCAN", "starting_structure": "a calculated one from the Alexandria database"}, "ground_state": {"method": "r²SCAN", "program": "dft", "energy_above_hull_meV_per_atom": 45, "magnetic_order": "ferromagnetic"}, "notes_on_the_results": {"notes": ["The free electrons' plasma energy is 4.59 eV (4.3 across c and 5.1 along c). The plasmon is given for light polarised along c, where the crystal conducts best. That polarisation's ε₁ first rises through zero at 4.48 eV, but with an ε₂ of 5.0 that is too damped to count as a plasmon. With such a loss a zero counts only if its width is under a fifth of its energy, and this one's width is 1.92 eV. The lowest zero that is sharp, or has little loss, is the plasmon at 12.10 eV.", "Up to 8 eV, the mean ε₂ of the transitions between bands has a local peak of 7.9 at 5.6 eV. For light polarised along c, the ε₂ of the transitions between bands is already over 1 at 0.3 eV, the lowest energy that is looked at, so no onset is given. A clear window, in which it stays under 1 just above the plasmon, is looked for only where the plasmon lies under 5 eV.", "Between 0.5 and 5 eV, a small sphere of it in water absorbs with its most prominent peak at 4.33 eV, where its cross-section for each volume is 76 μm² per μm³ and ε is −2.1 + 5.5i for the polarisation that absorbs most. The sphere's plasmon needs ε₁ near −3.5 and a small ε₂.", "From 4.48 eV to 4.77 eV, ε₁ is negative for one polarisation and positive for another. But to count as hyperbolic it has to be larger in size than ε₂ in both, and no such range is 0.05 eV wide. Within that stretch it comes nearest at 4.64 eV, where ε is −0.71 + 5.1i across c and 0.77 + 5.4i along c.", "The remaining notes are on the crystal's structure and ground state.", "Another structure of this formula, one from Alexandria in space group Fm-3m, lies 29 meV per atom below the crystal."]}, "run_times": {"this_property": ["r²SCAN single point with independent-particle optics (8 atoms, 1,200 k-points, 139 bands, k·p interpolation between the k-points, spin-polarised): 4.2 min on 4 vCPUs (AMD EPYC)."]}}